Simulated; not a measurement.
{"formula": "C7H8N4", "space_group": "P2_12_12", "property": "band gap under pressure", "method": {"name": "r²SCAN+rVV10, from cells of slightly less and more volume with the shape and atoms relaxed, at 0 K", "program": "dft", "known_error": "In our tests of r²SCAN on nine mostly stiff crystals without moments, the gap's dE/d ln V was on average 1.0 eV from the measured one and its dE/dP 7 meV per GPa, though a soft crystal's error per GPa can be many times that."}, "notes": ["Its molecules, chains or layers are only weakly bound to one another, so the modulus, and any slope per GPa, is rough.", "The remaining notes are on the crystal's structure and ground state.", "In a crystal of molecules, the gap in r²SCAN+rVV10 was typically 35 to 45% narrower than by G₀W₀ in our tests."], "values": {"gap_slope_with_pressure_meV_per_GPa": -190, "gap_slope_with_log_volume_eV": 2.26, "least_direct_gap_slope_with_log_volume_eV": 2.17, "hydrostatic_bulk_modulus_GPa": 11.9}, "structure": {"cell": {"a": 7.872, "b": 10.453, "c": 4.107}, "sites": [["C", "2a", 0, 0, 0.1257], ["C", "4c", 0.125, 0.1961, 0.8723], ["C", "4c", 0.1644, 0.6164, 0.3879], ["C", "4c", 0.2576, 0.0156, 0.7636], ["H", "4c", 0.0317, 0.2588, 0.9808], ["H", "4c", 0.0664, 0.9299, 0.2754], ["H", "4c", 0.0536, 0.6146, 0.5426], ["H", "4c", 0.2202, 0.4139, 0.2393], ["N", "4c", 0.1227, 0.0681, 0.9283], ["N", "4c", 0.2524, 0.2291, 0.682]], "relaxed_in": "r²SCAN+rVV10", "starting_structure": "a measured one from the Crystallography Open Database"}, "ground_state": {"method": "r²SCAN+rVV10", "program": "dft", "energy_above_hull_meV_per_atom": 214, "band_gap_eV": 4.63, "magnetic_order": "none"}, "notes_on_the_results": {"notes": ["With 2% less and more volume (steps of 0.02 in ln V), and the shape and atoms relaxed, the pressure changes by +0.26 and −0.22 GPa, which is a bulk modulus of 11.9 GPa. Each 1% of volume changes a by 0.22%, b by 0.16% and c by 0.62%.", "The r²SCAN+rVV10 gap changes by −44 meV when squeezed and by +46 meV when stretched, so dE/d ln V is 2.26 eV and dE/dP is −189.5 meV per GPa.", "The least direct gap changes by −43 meV when squeezed and by +44 meV when stretched, so its dE/d ln V is 2.17 eV and its dE/dP is −181.9 meV per GPa.", "The remaining notes are on the crystal's structure and ground state.", "Its volume ends 9% smaller than in the measured structure from which it began. The calculation leaves out thermal and zero-point expansion."]}, "run_times": {"this_property": ["r²SCAN+rVV10 relaxation in a fixed cell, 8 runs (38 atoms, 120 k-points): from 14 s (4 steps) to 43 s (9 steps) on 16 vCPUs, summing to 3.5 min.", "r²SCAN+rVV10 single point with band energies, 3 runs (38 atoms, 36 k-points, bands at 40 k-points): 7 to 23 s each on 16 vCPUs, summing to 41 s.", "Together these used 66 vCPU-minutes."]}}